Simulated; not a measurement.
{"formula": "SnTeSe", "space_group": "Pnma", "property": "Bader charges", "method": {"name": "r²SCAN+rVV10, with Bader's analysis of the density", "program": "our DFT code", "known_error": "In our tests on over 100 crystals, our DFT code's and VASP's mean charges of an element differed by 0.01 e in the median, and by about 0.3 e at most, in perchlorates, where our DFT code's match a calculation with all the electrons."}, "notes": ["A Bader charge is not an oxidation state: in a salt it's usually smaller, and in an alloy it also counts how the atoms share the space.", "Our own script averages the atoms' charges, and gives any maximum of the density on a bond between two like atoms of a non-metal or metalloid to those atoms.", "Electrons between the atoms, as in an electride, count as an atom's unless the density has a maximum there.", "The values leave out spin–orbit coupling."], "values": {"mean_charges_e": {"Sn": 0.93, "Te": -0.14, "Se": -0.79}, "mean_basin_volumes_Å3": {"Sn": 22.1, "Te": 40.3, "Se": 33.2}}, "structure": {"cell": {"a": 16.053, "b": 4.051, "c": 5.883}, "sites": [["Sn", "4c", 0.186, 0.25, 0.1432], ["Te", "4c", 0.4586, 0.25, 0.6414], ["Se", "4c", 0.1972, 0.25, 0.6793]], "relaxed_in": "r²SCAN+rVV10", "starting_structure": "a calculated one from the Alexandria database"}, "ground_state": {"method": "r²SCAN+rVV10", "program": "our DFT code", "energy_above_hull_meV_per_atom": 85, "magnetic_order": "none"}, "run_times": {"this_property": ["Our DFT code, r²SCAN+rVV10 single point with Bader charges (12 atoms, 252 k-points): 20 s on 16 vCPUs (AMD EPYC)."]}}